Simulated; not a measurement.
{"formula": "BaPt2Zn4", "space_group": "P4_2/mnm", "property": "optical response and colour of a metal", "method": {"name": "r²SCAN", "program": "dft", "known_error": "In our tests on 21 metals, its reflectance near 633 nm missed the measured one by 4 percentage points in the median, but by 19 to 28 in copper, TiN and AuAl₂, and in an earlier test by 38 in VN."}, "notes": ["The spectrum is that of independent particles, without local fields or spin–orbit coupling. The free electrons' damping isn't calculated, but taken as 0.1 eV. The transitions between bands are smeared by 0.1 eV, and their lifetimes, which would smooth peaks and dips, are left out.", "A reflectance is a flat surface's at normal incidence, and the colour is that of its mirror reflection in daylight. They and ε are means over polarisations. The film is free-standing and has that mean ε, and the sunlight is AM1.5G. The sphere is far smaller than the wavelength, and a value for a range is a mean over photon energy. The dip is the lowest clear local minimum from 390 to 750 nm, and its place is only rough.", "The lowest plasmon is taken as the first energy at which ε₁ rises through zero with an ε₂ under 2, or under 5 if that zero is sharp. The strongest peak of energy loss can lie far higher. Over 8 eV ε₁ often grazes zero, so the plasmon can be many eV wide, and another zero could have counted. Its energy hasn't been tested against measurement."], "structure": {"cell": {"a": 7.954, "c": 4.091}, "sites": [["Ba", "2a", 0, 0, 0], ["Pt", "4f", 0.2738, 0.2738, 0], ["Zn", "8i", 0.1487, 0.5854, 0]], "relaxed_in": "r²SCAN", "starting_structure": "a calculated one from the Alexandria database"}, "values": {"unscreened_plasma_energy_of_free_electrons_eV": 4.88, "least_unscreened_plasma_energy_over_polarisations_eV": 4.23, "polarisation_of_plasmon_and_onset": "along c", "lowest_plasmon_eV": 11.17, "interband_onset_eV": null, "reflectance_percent": {"450 nm": 51, "550 nm": 60, "633 nm": 56, "650 nm": 53}, "permittivity_at_633_nm": {"ε1": 1.5, "ε2": 24}, "dip_in_reflectance": {"wavelength_nm": 680, "reflectance_percent": 51}, "interband_ε2": {"0.5 eV": 32, "0.75 eV": 28, "1 eV": 25, "1.25 eV": 22, "1.5 eV": 20, "2 eV": 24, "3 eV": 12, "5 eV": 5.2}, "colour_CIELAB": {"L*": 81, "a*": -3, "b*": 6, "C*": 7}, "sunlight_absorbed_by_an_opaque_piece_percent": 41, "daylight_through_a_10_nm_film_percent": 23, "width_of_hyperbolic_range_eV": 0.0, "absorption_of_a_small_sphere_in_water_um2_per_um3": {"400 to 700 nm": 17, "700 to 1350 nm": 5.9}, "mean_interband_ε2_from_800_to_2500_nm": 25}, "ground_state": {"method": "r²SCAN", "program": "dft", "energy_above_hull_meV_per_atom": 4, "magnetic_order": "none"}, "notes_on_the_results": {"notes": ["The free electrons' plasma energy is 4.88 eV (4.2 across c and 6.0 along c). The plasmon is given for light polarised along c, where the crystal conducts best. That polarisation's ε₁ first rises through zero at 6.59 eV, but with an ε₂ of 3.3 that is too damped to count as a plasmon. With such a loss a zero counts only if its width is under a fifth of its energy, and this one's width is 2.06 eV. The lowest zero that is sharp, or has little loss, is the plasmon at 11.17 eV.", "Up to 8 eV, the mean ε₂ of the transitions between bands has a local peak of 24 at 2.0 eV. For light polarised along c, the ε₂ of the transitions between bands is already over 1 at 0.3 eV, the lowest energy that is looked at, so no onset is given. A clear window, in which it stays under 1 just above the plasmon, is looked for only where the plasmon lies under 5 eV.", "At 633 nm, by axis, ε is 3.8 + 24i across c and −3.1 + 24i along c. Depending on the polarisation, it reflects 54% across c and 59% along c, a contrast of 5 points.", "Between 0.5 and 5 eV, a small sphere of it in water absorbs with its most prominent peak at 1.76 eV, where its cross-section for each volume is 9.8 μm² per μm³ and ε is −6.0 + 14i for the polarisation that absorbs most. By 5 eV that cross-section has risen further, to 100. The sphere's plasmon needs ε₁ near −3.5 and a small ε₂.", "From 1.28 eV to 2.05 eV, ε₁ is negative for one polarisation and positive for another, and that is the widest of several such stretches. But to count as hyperbolic it has to be larger in size than ε₂ in both, and no such range is 0.05 eV wide. Within that stretch it comes nearest at 1.44 eV, where ε is 6.0 + 19i across c and −21 + 25i along c."]}, "run_times": {"this_property": ["r²SCAN single point with independent-particle optics (14 atoms, 224 k-points, 112-point k-mesh for the optics, 202 bands, k·p interpolation between the k-points): 2.0 min on 4 vCPUs (AMD EPYC)."]}}